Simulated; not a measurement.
{"material": "amorphous Ge₂₅In₂₀As₆Se₄₉", "nominal_atomic_percent": {"As": 6.0, "Ge": 25.0, "In": 20.0, "Se": 49.0}, "how_its_cells_were_made": "A learned potential (a NEP) cooled 6 melts of about 100 atoms (starting temperature 1200 K) at 0.7 K/ps, under 0.3 GPa, and another, PET-MAD, annealed them. VASP, in r²SCAN+rVV10 without spin, then relaxed each glass's atoms and volume at 0 K. The melts were cooled under a load, which was chosen to bring six trial glasses near their measured densities. So fast a quench leaves more disorder than a real glass has, and the composition may really crystallise or unmix.", "cell": "Number 4 of 6. One cell's values scatter about the glass's.", "atoms_in_the_cell": {"As": 6, "Ge": 25, "In": 20, "Se": 49}, "structure": {"method": "A learned potential's quench, last relaxed in r²SCAN+rVV10 by our DFT code.", "cubic_cell_side_angstrom": 13.96, "positions_angstrom": {"As": [[11.46, 12.61, 2.66], [13.0, 13.18, 4.48], [11.01, 10.32, 5.19], [9.52, 11.93, 3.98], [9.88, 8.15, 5.44], [8.93, 8.79, 7.61]], "Ge": [[5.56, 0.15, 12.72], [13.2, 11.62, 10.88], [13.07, 9.02, 10.48], [2.65, 13.42, 3.75], [7.58, 5.31, 0.7], [3.95, 8.51, 8.4], [0.87, 6.41, 4.42], [8.15, 12.06, 7.19], [7.47, 7.14, 11.28], [8.95, 5.57, 12.61], [12.89, 12.43, 13.24], [0.53, 0.51, 2.91], [9.51, 7.65, 9.75], [7.64, 0.54, 7.04], [3.95, 12.29, 1.87], [5.3, 2.75, 13.15], [0.32, 12.42, 1.39], [0.04, 10.95, 5.3], [10.39, 10.97, 7.59], [11.03, 4.8, 2.25], [2.82, 13.8, 7.62], [6.29, 10.01, 10.34], [3.54, 7.08, 10.49], [0.68, 7.44, 7.69], [12.23, 9.33, 2.31]], "In": [[13.11, 2.77, 1.53], [4.49, 8.75, 0.12], [5.5, 1.85, 2.46], [7.24, 5.54, 4.66], [0.55, 1.31, 11.15], [0.2, 6.82, 0.46], [8.25, 2.27, 10.63], [3.08, 11.11, 11.48], [5.9, 3.68, 8.05], [3.03, 3.06, 5.35], [6.29, 8.53, 7.17], [10.28, 1.69, 4.43], [7.72, 9.22, 4.2], [3.37, 4.66, 12.2], [1.55, 3.7, 8.67], [12.16, 4.81, 11.38], [9.6, 12.55, 11.17], [10.49, 9.13, 13.16], [3.45, 4.94, 1.88], [10.8, 4.01, 7.52]], "Se": [[7.82, 5.18, 7.12], [11.48, 6.34, 9.34], [2.41, 12.55, 0.03], [3.36, 2.47, 0.92], [9.39, 1.4, 8.47], [5.98, 13.46, 1.23], [13.74, 5.58, 6.54], [5.19, 4.18, 3.78], [11.16, 4.1, 4.58], [11.65, 0.25, 6.13], [11.74, 13.23, 9.87], [2.87, 2.33, 10.56], [7.73, 1.65, 4.92], [12.98, 0.92, 13.18], [8.07, 0.41, 12.48], [1.25, 6.34, 9.75], [3.64, 4.75, 7.26], [6.48, 4.12, 10.53], [10.7, 0.82, 2.01], [5.57, 1.09, 8.09], [10.54, 11.87, 13.61], [10.62, 9.69, 10.58], [7.38, 2.92, 0.83], [1.38, 4.1, 3.59], [12.73, 6.68, 2.78], [10.06, 3.41, 12.25], [2.5, 8.31, 6.46], [0.28, 4.66, 13.02], [1.31, 12.79, 10.26], [4.21, 10.86, 9.04], [2.45, 8.62, 12.16], [7.45, 12.13, 9.61], [7.91, 8.75, 13.14], [0.56, 10.35, 2.86], [5.38, 6.1, 0.13], [13.17, 9.21, 13.87], [2.46, 12.0, 5.67], [4.36, 0.84, 4.66], [4.47, 10.1, 2.41], [5.7, 7.67, 4.68], [5.47, 10.92, 12.57], [13.22, 9.3, 8.05], [6.41, 11.01, 5.89], [8.58, 10.57, 2.23], [13.1, 2.94, 9.61], [2.43, 7.32, 1.7], [1.28, 1.63, 6.82], [10.99, 6.53, 13.39], [8.69, 6.27, 2.6]]}}, "density": {"method": "The volume that VASP's r²SCAN+rVV10 gave after the learned potential's quench.", "known_error": "It was about 4% under the measured density in 32 chalcogenide glasses and films.", "g_per_cm3": 5.15}, "thermal_conductivity": {"method": "Calculated by the harmonic theory of Allen and Feldman, in r²SCAN+rVV10 without spin, by our plane-wave PAW DFT code. That relaxed the cell's atoms again at its volume, to 0.003 eV/Å, and found its force constants by perturbation theory, at 300 eV and Γ. They were interpolated to 4×4×4 wavevectors, with the long-ranged forces of the Born charges. A mode's diffusivity sums its couplings to the others by the heat flux, and we gave that sum's delta function a Gaussian's standard deviation of 0.41 meV, which is four spacings of the lower half of the modes. The modes have Bose–Einstein statistics, and the structure is frozen at every temperature. Anharmonicity, the long free paths of sound waves, any electrons' heat and a film's interfaces are left out.", "known_error": "It usually reads low, and it failed its check on changes. For about 35 chalcogenide glasses and films at room temperature, it gave a median of about 0.75 of the measured value, and 0.6 to 1.15 for eight in ten. Most bulk selenides read about 0.7, as did Ge₂Sb₂Te₅, the best-measured film, while one laboratory's films and two Te-rich glasses mostly read high. It followed the changes among bulk Ge–Ga–Se glasses, but among like tellurides it did worse than assuming none. Other temperatures are unchecked, and many such glasses soften or crystallise below 600 K.", "at_300_k_w_per_m_k": 0.201, "along_x_y_and_z_at_300_k_w_per_m_k": [0.189, 0.207, 0.208], "by_temperature_w_per_m_k": {"100 K": 0.178, "150 K": 0.192, "200 K": 0.197, "250 K": 0.2, "300 K": 0.201, "400 K": 0.203, "500 K": 0.204, "600 K": 0.204}}, "dielectric_response": {"method": "Perturbation theory in r²SCAN+rVV10 by our DFT code, on one shifted k-point, with the ions' part from the harmonic modes at Γ. One soft mode can dominate that part in a cell.", "known_error": "These weren't checked against measurements, and defect levels in a quenched cell's gap can inflate them. In 99 chalcogenide cells the electronic constant was a median 6% above that of a method in VASP, and the static one 9%. In this cell, the program warned that the k-points may be too few for this response.", "electronic_dielectric_constant": 12.0, "static_dielectric_constant": 23.7, "mean_born_charges_e": {"As": -0.26, "Ge": 1.82, "In": 3.03, "Se": -2.13}}, "run_times": ["r²SCAN+rVV10 relaxation, perturbation theory with a field and Allen–Feldman sums in our DFT code (100 atoms): 905 s on 16 vCPUs (AMD EPYC)."]}